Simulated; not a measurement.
{"formula": "Ba2LuS3Br", "space_group": "P4/nmm", "property": "electric field gradients and quadrupole couplings", "method": {"name": "r²SCAN+rVV10", "program": "dft", "known_error": "In our tests on 74 crystals, 83 quadrupole couplings of various elements lay typically 10% from the measured ones, and within 25% four times in five, though small ones can be far off."}, "notes": ["The gradients are for atoms at rest. Vzz is the tensor's principal value of largest size. A coupling is the size of eQVzz/h, for the isotope's tabulated quadrupole moment Q (Stone, IAEA, INDC(NDS)-0833, 2021). A site's number counts its element's sites in the structure's order.", "Spin–orbit coupling is left out, which can move the gradients at and beside Lu. In our tests it moved some heavy elements' by next to nothing, and Bi's in Bi₂Se₃ by over half.", "The remaining notes are on the crystal's structure and ground state.", "The gap in r²SCAN+rVV10 is typically 20 to 30% too narrow, by our tests."], "values": {"sites": {"Ba1": {"Vzz_1e21_V_per_m2": -6.55, "asymmetry": 0.0, "isotope": "137Ba", "quadrupole_coupling_size_MHz": 37.4, "highest_NQR_line_MHz": 18.7}, "Ba2": {"Vzz_1e21_V_per_m2": -3.77, "asymmetry": 0.0, "isotope": "137Ba", "quadrupole_coupling_size_MHz": 21.5, "highest_NQR_line_MHz": 10.8}, "Lu": {"Vzz_1e21_V_per_m2": 17.9, "asymmetry": 0.0, "isotope": "175Lu", "quadrupole_coupling_size_MHz": 1511, "highest_NQR_line_MHz": 324}, "S1": {"Vzz_1e21_V_per_m2": -3.25, "asymmetry": 0.0, "isotope": "33S", "quadrupole_coupling_size_MHz": 5.45, "highest_NQR_line_MHz": 2.73}, "S2": {"Vzz_1e21_V_per_m2": -1.58, "asymmetry": 0.66, "isotope": "33S", "quadrupole_coupling_size_MHz": 2.66, "highest_NQR_line_MHz": 1.42}, "Br": {"Vzz_1e21_V_per_m2": 1.28, "asymmetry": 0.0, "Vzz_axis": "along c (along its bonds to Ba and Lu)", "isotope": "79Br", "quadrupole_coupling_size_MHz": 9.55, "highest_NQR_line_MHz": 4.77}}}, "structure": {"origin_choice": 2, "cell": {"a": 5.045, "c": 16.414}, "sites": [["Ba", "2c", 0.25, 0.25, 0.109], ["Ba", "2c", 0.25, 0.25, 0.371], ["Lu", "2c", 0.25, 0.25, 0.7707], ["S", "2c", 0.25, 0.25, 0.9232], ["S", "4f", 0.75, 0.25, 0.255], ["Br", "2c", 0.25, 0.25, 0.571]], "relaxed_in": "r²SCAN+rVV10", "starting_structure": "a calculated one, made by putting other elements into a structure from the Materials Project or the Crystallography Open Database and relaxing it with the learned potential PET-OMat"}, "ground_state": {"method": "r²SCAN+rVV10", "program": "dft", "energy_above_hull_meV_per_atom": 35, "magnetic_order": "none"}, "notes_on_the_results": {"notes": ["By Löwdin's projections, Br's p orbital along the axis of Vzz holds 1.80 electrons, and the two across it 1.83 each on average. These counts move charge from anions to cations, so they compare only between sites with like neighbours, and to about 0.03 electron. In our tests an imbalance of under 0.2 electron followed the gradient poorly."]}, "run_times": {"this_property": ["r²SCAN+rVV10 single point with electric field gradients (14 atoms, 128 k-points): 45 s on 4 vCPUs (Intel Xeon).", "r²SCAN+rVV10 single point (14 atoms, 128 k-points): 57 s on 4 vCPUs (Intel Xeon).", "Together these used 6.8 vCPU-minutes."]}}